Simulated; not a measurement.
{"formula": "CePuMg2Hg4", "space_group": "R-3m", "property": "electric field gradients and quadrupole couplings", "method": {"name": "r²SCAN", "program": "dft", "known_error": "In our tests on 74 crystals, none a known magnet or with a U, 83 quadrupole couplings lay typically 10% from the measured ones, but small ones can be far off, and in four salts with nearly degenerate d orbitals Fe's Mössbauer splittings were mostly 1.6 to 3 times too large."}, "notes": ["Spin–orbit coupling is left out, which can move the gradients at and beside Ce, Pu and Hg. In our tests it moved some heavy elements' by next to nothing, and Bi's in Bi₂Se₃ by over half.", "The gradients are those of the magnetic state, whose order, uneven filling of the orbitals or slight distortion can give a site a gradient or an asymmetry that the structure's symmetry forbids.", "The remaining notes are on the crystal's structure and ground state.", "r²SCAN leaves the 4f electron of trivalent Ce at the Fermi level, which can make an insulator a metal. A partly filled 4f shell has several states in r²SCAN, and a calculation can end in one that is up to 0.1 eV per atom above the lowest.", "A partly filled 5f shell has several states in r²SCAN, and a calculation can end in one that is up to 0.1 eV per atom above the lowest, with another gap and another ranking of the magnetic orders. In our tests, r²SCAN's volumes for metals with moments on plutonium ran from 6% too small to 10% too large.", "The ground state's moments on plutonium are the spins alone, without the orbital moments that spin–orbit coupling brings. The real moments on plutonium, and their order, may be quite different, and in many such metals they vanish.", "DFT can miss strong correlation in the 5f bands of plutonium, so the real states at the Fermi level may be quite different.", "r²SCAN can give a metal moments that are too large, or that the real one lacks, and can choose the wrong order."], "caution": "Some of these results are doubtful; see the notes after them.", "structure": {"cell": {"a": 5.147, "c": 25.285}, "sites": [["Ce", "3a", 0, 0, 0], ["Pu", "3b", 0, 0, 0.5], ["Mg", "6c", 0, 0, 0.2487], ["Hg", "6c", 0, 0, 0.126], ["Hg", "6c", 0, 0, 0.3769]], "relaxed_in": "r²SCAN", "starting_structure": "a calculated one from the Alexandria database"}, "values": {"sites": null}, "ground_state": {"method": "r²SCAN", "program": "dft", "energy_above_hull_meV_per_atom": 0, "magnetic_order": "antiferromagnetic"}, "notes_on_the_results": {"notes": ["The gradients are for atoms at rest. Vzz is the tensor's principal value of largest size, in 10²¹ V/m², and η its asymmetry. C_Q is the size of eQVzz/h, for ²⁰¹Hg, which has spin 3/2 and Q = +387 mb (Stone, IAEA, INDC(NDS)-0833, 2021). A site's number counts its element's sites in the structure's order. None is given as a value, since a gradient at Hg didn't settle.", "The gradient at Hg1 didn't settle, since its Vzz of about +0.20 changes by 1.12 on a coarser mesh of k-points.", "The gradient at Hg2 didn't settle, since its Vzz of about +1.32 changes by 0.95 on a coarser mesh of k-points.", "Vzz at other sites: Ce −0.81, Pu −7.95 (with η = 0.87, so of unsure sign), Mg −0.10. Vzz at Ce and Pu is unsure, since the f shell may be partly filled, and this calculation can't be relied on for which of its orbitals are filled.", "At another element's site that isn't called unsure, a coarser mesh of k-points may change the gradient by up to a quarter, or by 0.04 × 10²¹ V/m² where it is small."]}, "run_times": {"this_property": ["r²SCAN single point with electric field gradients, with its SCF unconverged (16 atoms, 490 k-points, spin-polarised, 800 eV cutoff): 35 min on 16 vCPUs (AMD EPYC).", "r²SCAN single point with electric field gradients (16 atoms, 490 k-points, spin-polarised, 800 eV cutoff): 36 min on 32 vCPUs (Intel Xeon).", "r²SCAN single point with electric field gradients (16 atoms, 240 k-points, spin-polarised, 800 eV cutoff): 4.0 min on 16 vCPUs (AMD EPYC).", "Together these used 29 vCPU-hours."]}}